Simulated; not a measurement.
{"material": "amorphous Al₇₁Na₂₉ oxide", "family": "silicate glasses and oxynitrides", "design": {"base": "Al", "second": "Na", "second_percent": 29, "third": null, "third_percent": 0, "fourth": null, "fourth_percent": 0, "nitrogen": 0}, "nominal_atomic_percent": {"Al": 32.13, "Na": 13.12, "O": 54.75}, "method": "The learned potential PET-MAD-S 1.6 cooled 6 melts of about 100 atoms (starting temperature 3100 to 3800 K) at 69 to 84 K/ps, with its pressure corrected to DFT's, to 45% of their starting temperature, and then to 300 K in a few ps. r²SCAN+rVV10 then relaxed each glass's atoms and volume at 0 K. Springs kept the hot anions from pairing. So fast a quench leaves more disorder than a real glass has, and the composition may really crystallise or unmix. VASP then calculated the cells in r²SCAN+rVV10 at one k-point, without spin. A cell counts as relaxed if no force is over 0.15 eV/Å. A learned potential proposes how the ions follow a strain or a field, and directions in which it slides are pinned. That can leave one cell's modulus a fifth too high. The moduli are Voigt's averages, an upper bound. Neighbours are counted within 1.32 times the cation's usual distance to its three nearest anions, and their means are over the cations. The mean bond length averages each kind of bond's median. The formation energy is from the elements' crystals and molecules, whose runs had their own cutoff and k-meshes, with no correction. The electrons' responses are plain r²SCAN's. The spectrum is of independent electrons on a finer mesh, with the empty bands raised by HSE06's shift. Tauc's line is fitted where α is 30,000 to 200,000 per cm, and no gap is given where it ends well below the cells' lowest transitions. The index is at 633 nm, from ε∞ in a finite field, with that spectrum's dispersion.", "check_against_measurements": {"summary": "Against measurements on dense films and bulk glasses of oxides and oxynitrides, this method's mean error, and its root-mean-square error in a change, were: density 1% low and 5% (45 cases); Young's modulus 18% low and 21% (29 cases); index 1% high and 3% (34 cases); dielectric constant κ 3% low and 37% (76 cases); Tauc gap 13% low and 23% (31 cases, and 1 with no value). Over amorphous materials of all sorts, they were 1% high and 2% for 50 bond lengths, and 1% high and 13% for 53 coordination numbers. No formation energy or thermal conductivity was compared.", "properties": {"density": {"bar": "met", "least_change_taken_as_resolved": "12%"}, "Young's modulus": {"bar": "missed, with an error in a change of 21% (23% among films), against a bar of 11% and 64% for predicting no change", "least_change_taken_as_resolved": "26%"}, "refractive index": {"bar": "missed, with an error in a change of 4.1% among films, against a bar of 3.5% and 19% for predicting no change", "least_change_taken_as_resolved": "7%"}, "dielectric constant κ": {"bar": "missed, with an error in a change of 37% (45% among films), against a bar of 15% and 90% for predicting no change", "least_change_taken_as_resolved": "45%"}, "Tauc gap": {"bar": "missed, with an error in a change of 23%, against a bar of 9% and 39% for predicting no change", "least_change_taken_as_resolved": "26%"}, "mean bond length": {"bar": "missed, with an error in a change of 2.7% among films, against a bar of 2% and 22% for predicting no change", "least_change_taken_as_resolved": "4%"}, "mean coordination number": {"bar": "missed, with an error in a change of 13% (15% among films), against a bar of 10% and 69% for predicting no change", "least_change_taken_as_resolved": "17%"}}}, "density_g_per_cm3": {"mean": 2.747, "standard_error": 0.017, "cells": 6}, "youngs_modulus_gpa": {"mean": 104.622, "standard_error": 1.945, "cells": 6}, "refractive_index": {"mean": 1.587, "standard_error": 0.004, "cells": 4}, "static_dielectric_constant": {"mean": 7.184, "standard_error": 0.149, "cells": 4}, "tauc_gap_ev": {"mean": 5.061, "standard_error": 0.049, "cells": 4}, "mean_coordination": {"mean": 4.622, "standard_error": 0.047, "cells": 6}, "mean_bond_length_angstrom": {"mean": 2.002, "standard_error": 0.014, "cells": 6}, "formation_energy_ev_per_atom": {"mean": -2.985, "standard_error": 0.007, "cells": 6}, "reuss_lower_bound_on_youngs_modulus_gpa": 98.519, "neighbours": {"Al": {"O": {"number": 4.224, "median_distance_angstrom": 1.777}}, "Na": {"O": {"number": 5.603, "median_distance_angstrom": 2.42}}, "O": {"Al": {"number": 2.48, "median_distance_angstrom": 1.777}, "Na": {"number": 1.336, "median_distance_angstrom": 2.42}}}, "spectrum": {"note": "Near and below the gap it includes the defect states that so fast a quench leaves.", "photon_energy_ev": [4.1, 4.6, 5.1, 5.6, 6.1, 6.6, 7.1, 7.6, 8.1], "epsilon_2": [0.0, 0.0, 0.014, 0.037, 0.185, 0.337, 0.574, 0.76, 0.856]}, "notes_on_the_results": {"remarks": ["HSE06's highest filled and lowest empty levels at Γ, which may be a defect's, lie 4.93, 5.00, 5.23, 5.23 eV apart in the cells. It puts the six levels on each side of the gap 1.10 eV further apart, on average, than r²SCAN does.", "Tauc's line is fitted to the cells' mean r²SCAN spectrum of independent electrons, raised by that much, where α is 30,000 to 200,000 cm⁻¹. α first reaches 10,000 cm⁻¹ at 5.75 eV and 100,000 cm⁻¹ at 7.05 eV.", "The cells' own indices are 1.594, 1.579, 1.582, 1.594, and those cells' mean density is 2.730 g/cm³."]}, "run_times": ["melt and quench on the learned potential PET-MAD-S 1.6 (with VASP's single points, to correct its pressure), 6 runs (97 to 102 atoms): 6,674 to 14,205 s each on 4 vCPUs (AMD EPYC).", "r²SCAN+rVV10 relaxation in VASP, 6 runs (97 to 102 atoms): 423 to 806 s each on 16 vCPUs (AMD EPYC).", "r²SCAN response to a field in VASP, 4 runs (97 to 102 atoms): 580 to 1,418 s each on 16 vCPUs (AMD EPYC, Intel Xeon).", "r²SCAN+rVV10 force constants in VASP, 4 runs (97 to 102 atoms): 697 to 1,181 s each on 16 vCPUs (AMD EPYC, Intel Xeon).", "r²SCAN+rVV10 elastic constants in VASP, 6 runs (97 to 102 atoms): 1,290 to 1,958 s each on 16 vCPUs (AMD EPYC, Intel Xeon).", "HSE06 levels in VASP, 4 runs (97 to 102 atoms): 115 to 152 s each on 16 vCPUs (AMD EPYC, Intel Xeon).", "r²SCAN optical spectrum in VASP, 4 runs (97 to 102 atoms): 478 to 687 s each on 16 vCPUs (AMD EPYC)."]}